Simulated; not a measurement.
{"formula": "Rb2Ca2Si3O9", "space_group": "Pc", "property": "piezoelectric response", "method": {"name": "r²SCAN, from the Berry phases and stresses of strained cells, the Born charges and the vibrations at Γ, at 0 K", "program": "dft", "known_error": "In our tests of r²SCAN on three crystals like wurtzite, d₃₃ was 2 to 20% from the measured one, and a soft crystal's coefficients, or those whose electrons' and atoms' parts largely cancel, can be much further off."}, "notes": ["The coefficients are the independent ones of one domain, in Voigt's notation, with x along a and y in the plane of a and b. e is for a held strain, and d for a free crystal. Both change sign in the inverted crystal.", "The remaining notes are on the crystal's structure and ground state.", "The gap in r²SCAN is typically 20 to 30% too narrow, by our tests."], "values": {"largest_longitudinal_e_C_per_m2": 0.3, "largest_longitudinal_d_pC_per_N": 5.0, "largest_shear_d_pC_per_N": 10.9, "size_of_hydrostatic_d_pC_per_N": 2.0, "largest_longitudinal_g_mV_m_per_N": 82.2, "largest_thickness_coupling_k2_percent": 1.5, "largest_shear_thickness_coupling_k2_percent": 4.0, "largest_clamped_film_e31f_C_per_m2": 0.4, "largest_harvesting_figure_GPa": 2.6, "e_C_per_m2": {"e11": 0.26, "e12": 0.04, "e13": 0.09, "e15": 0.07, "e24": -0.34, "e26": 0.03, "e31": 0.14, "e32": -0.11, "e33": 0.02, "e35": -0.09}, "d_pC_per_N": {"d11": 2.1, "d12": -0.6, "d13": 0.5, "d15": 2.2, "d24": -10.5, "d26": 2.6, "d31": 1.9, "d32": -2.8, "d33": 0.6, "d35": -3.6}, "elastic_constants_GPa": {"C11": 123, "C12": 44.1, "C13": 37.6, "C22": 92.8, "C23": 50.1, "C33": 106, "C44": 32.9, "C55": 29.9, "C66": 29.3, "C15": 0.4, "C25": -8.1, "C35": -5.9, "C46": 4.0}}, "structure": {"cell": {"a": 6.605, "b": 7.408, "c": 12.115, "beta": 119.18}, "sites": [["Rb", "2a", 0, 0.0904, 0], ["Rb", "2a", 0.3882, 0.1597, 0.374], ["Ca", "2a", 0.4342, 0.3338, 0.6873], ["Ca", "2a", 0.9028, 0.4349, 0.4184], ["Si", "2a", 0.4357, 0.3625, 0.9572], ["Si", "2a", 0.6758, 0.0848, 0.1804], ["Si", "2a", 0.9907, 0.2433, 0.7246], ["O", "2a", 0.0368, 0.3232, 0.6161], ["O", "2a", 0.2493, 0.2144, 0.8533], ["O", "2a", 0.3017, 0.4933, 0.0067], ["O", "2a", 0.4525, 0.042, 0.6368], ["O", "2a", 0.5515, 0.4653, 0.8849], ["O", "2a", 0.6315, 0.2338, 0.0686], ["O", "2a", 0.7667, 0.1794, 0.3153], ["O", "2a", 0.8277, 0.3532, 0.7642], ["O", "2a", 0.896, 0.0334, 0.6861]], "relaxed_in": "r²SCAN", "starting_structure": "a calculated one from the Materials Project"}, "ground_state": {"method": "r²SCAN", "program": "dft", "energy_above_hull_meV_per_atom": 0, "magnetic_order": "none"}, "notes_on_the_results": {"notes": ["The longitudinal e is largest in size along (x, y, z) = (−0.04, 0.82, 0.57), at −0.30 C/m². Of that, +0.11 comes from the electrons with the atoms held, and −0.41 from the atoms' shifts.", "A plate's most nearly longitudinal thickness vibration has a coupling k² of up to 1.5%, with the plate's normal along (x, y, z) = (−0.05, 0.86, 0.51). Along it, the static permittivity with the cell held is 6.5, and the stiffness against stretching is 103 GPa. A shear thickness vibration's k² is up to 4.0%, with the normal along b. Its motion is along (x, y, z) = (0.45, 0.00, 0.89), with an e of 0.29 C/m² in size and a stiffness at zero field of 35.4 GPa. The static permittivity along that normal is 6.3.", "In a film that its substrate holds in the plane, the transverse coefficient e₃₁,f, which is the charge on its faces for a stretch in the plane, is up to 0.40 C/m² in size, with the film's normal along (x, y, z) = (0.06, 0.82, 0.57). With that normal, e₃₁,f is +0.40 C/m² for a stretch along (x, y, z) = (−0.35, −0.52, 0.78), against +0.17 for one across that. Of the +0.40, −0.11 comes from the electrons with the atoms held, and +0.51 from the atoms' shifts. The harvesting figure e₃₁,f²/ε is up to 2.6 GPa, with the normal along (x, y, z) = (0.04, 0.82, 0.57), where the film's relative permittivity is 6.7.", "In size, the largest longitudinal d is 5.0 pC/N, along (x, y, z) = (0.00, 0.83, 0.56). The largest voltage coefficient g of a plate with electrodes on its faces, which is d over the free crystal's permittivity, both along its normal, is 82.2 mV m/N, along (x, y, z) = (0.00, 0.83, 0.56). The largest shear coefficient of any cut is 10.9 pC/N in size, with the field along b, and the shear in a plane that contains the field. The hydrostatic coefficient, which is the polarisation that an equal pressure on all sides gives, is 2.0 pC/N in size."]}, "run_times": {"this_property": ["r²SCAN DFPT Γ-point phonons, permittivity and Born charges with their ground state (32 atoms, 24 k-points, further k-points of its own for the field's response): 2.3 min on 16 vCPUs (AMD EPYC).", "r²SCAN single point with Berry-phase polarisation, 9 runs (32 atoms, 48 k-points): 15 to 24 s each on 16 vCPUs (AMD EPYC), summing to 2.6 min.", "Together these used 78 vCPU-minutes."]}}